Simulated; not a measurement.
{"step": "AlH2(N(CH3)3)* → AlH(N(CH3)3)* + H*", "face": "W(110)", "about": "Part of a network of reactions for the thermal atomic layer deposition of W on itself. The slab was cut from the crystal at rev-vdW-DF2's lattice (a = 3.172 Å), and is 6.7 Å thick, with its lowest 50% of atoms held. In rev-vdW-DF2's tests of this slab with Cl, CO and an adatom, a finer k-mesh than the energies' moved an energy of adsorption by up to 0.04 eV (2.1%), a wider cell (where the site was the same) by 0.010 eV (0.5%), and more held layers by 0.02 eV (0.8%), where the percentages are of those energies' mean size.", "method": "Plane-wave PAW DFT in our DFT code. rev-vdW-DF2 made the structures and vibrations, from starts that learned potentials proposed, and r²SCAN+rVV10, optB88-vdW and RPBE are single points on those structures. optB88-vdW is close kin to rev-vdW-DF2, so their agreement shows little, and RPBE has no dispersion, so it binds large fragments too weakly. A star marks what is adsorbed. Each fragment is alone in its cell on a clean face, where a film that grows is crowded and rough. Energies are electronic, with no zero-point energy unless they say so. The slab is W64, with its lowest 32 atoms held, in a cell of 1.14 nm² by 25 Å, with a dipole correction. Its k-mesh is 3×3 for structures and 3×3 for energies, which are extrapolated from a Gaussian smearing of 0.2 eV. Each energy had a search for lower electronic states. rev-vdW-DF2's also tested for a magnet, and the other methods have spin only where it found one. Wavenumbers are with the slab held still, so by the reduced mass the stretch of a bond to one of its atoms is too low, by up to about half where that atom is much the lighter. Reactants and products are each at their lowest found, and apart, from runs that aren't among those timed here. Atoms count as bonded within 1.22 times the sum of their covalent radii plus 0.1 Å, and hollows of different stacking aren't told apart.", "search": "The learned potential PET-MAD began 18 scans and 40 guesses with the bonds half made, and refined the lowest, which it also tried at 24 other places. Another learned potential climbed from 32 copies of the lowest tops. DFT tried 3 of the lowest paths, and a lower one may exist. Moves between sites and conformers are taken to be faster than the step. One calculator jumped between all these structures, which is the likely cause of any warning on its trajectory's energy.", "known_errors": ["Against 15 barriers of small molecules on Ru, Rh, Ir and NiAl, derived from measurements (three are those of functionals that match molecular beams, one of them RPBE), the mean absolute error was 0.41 eV (46% of the mean size) in rev-vdW-DF2, 0.50 (55%) in r²SCAN+rVV10, 0.35 (39%) in optB88-vdW and 0.16 (18%) in RPBE. On average rev-vdW-DF2 put the 7 from the gas 0.56 eV (77%) too low, the 5 splittings on the surface 0.29 eV (31%) too low and the 3 recombinations 0.28 eV (22%) too high. In rev-vdW-DF2, 29 differences between them of over 0.2 eV (0.87 on average) were 58% off, and 86% had the right sign. So rev-vdW-DF2 missed our pass mark (0.2 eV and 25%, with differences under 50% off and 85% right in sign). RPBE met it. Trends between faces are barely tested. No measured case had a halogen, a precursor or a large ligand, or was on Mo or a silicide.", "In all 26 whole reactions that were checked against tabulated enthalpies (of metal halides, carbonyls and RuO₄), all four methods put the way from the gaseous precursor to the film too far uphill, by a mean 1.6 to 1.9 eV a molecule (47% to 57% of the mean size). Their spread doesn't show this error, and how it's shared among the steps is unknown.", "A random 162 steps were searched again on PET-MAD alone, about three times as hard and from another seed. In rev-vdW-DF2 its top was over 0.1 eV lower (about 14% of a typical barrier) in 24, and that much higher in 11. Only 10 of the lower ones were converged saddles that lead to the products, and those were at most 0.5 eV lower.", "As a test of the program alone, VASP made r²SCAN+rVV10 single points on the same structures for 1099 steps of smaller fragments without spin. Its barriers differed from our DFT code's by a mean 0.004 eV (0.6% of their mean size), and by at most 0.03."], "outcome": "The top is a saddle that was converged on DFT's forces, with a negative curvature along its mode. DFT relaxations from its two sides gave the structures before and after it. Those could stop at 0.05 eV/Å, so either may be a shelf and no true minimum.", "top_above_the_reactants_eV": {"rev-vdW-DF2": 0.11, "r²SCAN+rVV10": 0.09, "optB88-vdW": 0.15, "RPBE": 0.11, "range": "0.06 eV, 52% of their mean size (0.06 eV without RPBE)"}, "reaction_energy_eV": {"rev-vdW-DF2": -0.17, "r²SCAN+rVV10": -0.25, "optB88-vdW": -0.13, "RPBE": -0.22, "range": "0.12 eV, 62% of their mean size (0.12 eV without RPBE)", "signs": "agree"}, "rates": {"about": "By transition-state theory, at kT/h over the highest in free energy of the top and the two sides, with no tunnelling, diffusion or count of equivalent paths. Where two fragments meet, a constant is per site, and is to be multiplied by both coverages. The adsorbate's atoms vibrate harmonically on a rigid slab, with imaginary modes and those under 50 cm⁻¹ raised to that, which understates the entropy of what is loosely bound.", "°C": [200, 300, 400], "forward": {"rev-vdW-DF2_zero_point_change_to_the_top_eV": -0.07, "rev-vdW-DF2_prefactor_over_the_top_at_300_°C_per_s": "1.3e+13", "log10_rate_constant_per_s": {"rev-vdW-DF2": [12.5, 12.7, 12.8], "r²SCAN+rVV10": [12.8, 12.9, 13.0], "optB88-vdW": [12.2, 12.4, 12.6], "RPBE": [12.6, 12.7, 12.9], "range": [0.6, 0.5, 0.4], "range_without_RPBE": [0.6, 0.5, 0.4]}}, "backward": {"rev-vdW-DF2_zero_point_change_to_the_top_eV": -0.05, "rev-vdW-DF2_prefactor_over_the_top_at_300_°C_per_s": "8.0e+12", "log10_rate_constant_per_s": {"rev-vdW-DF2": [10.3, 10.8, 11.1], "r²SCAN+rVV10": [9.7, 10.3, 10.7], "optB88-vdW": [10.4, 10.9, 11.2], "RPBE": [9.8, 10.4, 10.8], "range": [0.7, 0.6, 0.5], "range_without_RPBE": [0.7, 0.6, 0.5]}}}, "in_rev-vdW-DF2": {"apart": {"AlH2(N(CH3)3)*": "Al to 4 W; H to 1 W (×2)", "AlH(N(CH3)3)*": "Al to 4 W; H to 1 W", "H*": "H to 3 W"}, "along_the_path": {"before": {"eV_against_the_top_on_the_structures_mesh": -0.09, "parting_Al1–H15_Å": 1.81, "bonded": "Al to 3 W; H to 1 W (×2)"}, "top": {"eV_against_the_top_on_the_structures_mesh": 0.0, "parting_Al1–H15_Å": 1.97, "bonded": "Al to 3 W; H to 1 W (×2)"}, "after": {"eV_against_the_top_on_the_structures_mesh": -0.09, "parting_Al1–H15_Å": 2.71, "bonded": "Al to 4 W; H to 2 W; H to 1 W"}}, "at_the_top": {"bonds_to_the_slab_Å": {"Al1–W(s)": [2.58, 2.58, 2.68], "H15–W(s)": [1.87], "H16–W(s)": [1.86]}, "own_bonds_Å": {"Al1–N6": 2.01, "C2–N6": 1.49, "N6–C7": 1.49, "N6–C11": 1.49, "Al1–H15": 1.97, "Al1–H16": 1.79}, "bader_charge_e": 0.25, "bader_charges_e": {"Al1": 1.49, "C2": 0.28, "N6": -1.16, "C7": 0.27, "C11": 0.28}, "work_function_eV": {"clean": 5.02, "with_it": 2.96}, "d_band_centre_of_the_bonded_atoms_when_clean_eV": 0.0, "largest_move_of_a_slab_atom_Å": 0.08, "wavenumbers_cm-1": "209i 36 51 56 119 147 165 227 233 279 282 287 377 397 406 411 536 573 796 974 977 1037 1078 1083 1090 1222 1225 1227 1393 1393 1425 1430 1432 1434 1437 1451 1453 1457 1462 2930 2931 2935 3014 3014 3015 3039 3041 3044", "structure_Å": "Al1 0.00 0.00 1.98; C2 -1.05 -0.36 4.61; H3 -0.95 -0.34 5.70; H4 -1.81 0.37 4.29; H5 -1.35 -1.36 4.27; N6 0.25 0.00 3.98; C7 0.67 1.36 4.40; H8 0.79 1.39 5.49; H9 1.62 1.62 3.91; H10 -0.09 2.09 4.09; C11 1.29 -1.00 4.36; H12 0.97 -2.00 4.04; H13 2.24 -0.74 3.86; H14 1.44 -0.99 5.45; H15 1.91 0.20 1.56; H16 -0.30 -1.76 1.87; W(s) -1.50 1.09 0.05; W(s) -0.59 -1.58 0.04; W(s) 1.29 1.09 0.03"}}, "run_times": ["a search for a fragment's poses with the learned potential PET-MAD (80 atoms): 497 s on 16 vCPUs (AMD EPYC).", "a search for a step's saddles with the learned potential PET-MAD (80 atoms): 824 s on 16 vCPUs (Intel Xeon).", "rev-vdW-DF2 search for a saddle and its ends in our DFT code, with the learned potential PET-MAD choosing the steps (80 atoms): 3,520 s on 16 vCPUs (Intel Xeon).", "rev-vdW-DF2 relaxation of a slab in our DFT code (64 atoms): 78 s on 16 vCPUs (Intel Xeon).", "rev-vdW-DF2 single point on a slab in our DFT code, with a search for lower electronic states, 3 runs (64 to 80 atoms): 122 to 352 s each on 16 vCPUs (AMD EPYC, Intel Xeon).", "r²SCAN+rVV10 single point on a slab in our DFT code, with a search for lower electronic states, 2 runs (64 to 80 atoms): 151 to 329 s each on 16 vCPUs (AMD EPYC, Intel Xeon).", "optB88-vdW single point on a slab in our DFT code, with a search for lower electronic states, 2 runs (64 to 80 atoms): 45 to 46 s each on 16 vCPUs (AMD EPYC).", "RPBE single point on a slab in our DFT code, with a search for lower electronic states, 2 runs (64 to 80 atoms): 29 to 86 s each on 16 vCPUs (AMD EPYC, Intel Xeon).", "searches for saddles and their ends with a learned potential, and not DFT (80 atoms): 40 s on one shared H100.", "rev-vdW-DF2 force constants of an adsorbate by finite differences in our DFT code, 3 runs (80 atoms): 1,024 to 3,524 s each on 16 vCPUs (AMD EPYC, Intel Xeon)."]}